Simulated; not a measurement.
{"formula": "BaHgIn3", "space_group": "I4mm", "property": "Bader charges", "method": {"name": "r²SCAN, with Bader's analysis of the density", "program": "our DFT code", "known_error": "In our tests on over 100 crystals, our DFT code's and VASP's mean charges of an element differed by 0.01 e in the median, and by about 0.3 e at most, in perchlorates, where our DFT code's match a calculation with all the electrons."}, "notes": ["Sites are numbered by element in the order of the structure's list, and are given only where an element's atoms differ by 0.05 e or more.", "A Bader charge is not an oxidation state: in a salt it's usually smaller, and in an alloy it also counts how the atoms share the space.", "Our own script averages the atoms' charges, and gives any maximum of the density on a bond between two like atoms of a non-metal or metalloid to those atoms.", "Electrons between the atoms, as in an electride, count as an atom's unless the density has a maximum there.", "The values leave out spin–orbit coupling."], "values": {"mean_charges_e": {"Ba": 1.28, "Hg": -0.84, "In": -0.15}, "charges_of_unlike_sites_e": {"In1": -0.31, "In2": -0.06}, "mean_basin_volumes_Å3": {"Ba": 29.7, "Hg": 31.4, "In": 28.7}}, "structure": {"cell": {"a": 4.895, "c": 12.289}, "sites": [["Ba", "2a", 0, 0, 0], ["Hg", "2a", 0, 0, 0.3889], ["In", "2a", 0, 0, 0.6174], ["In", "4b", 0, 0.5, 0.2558]], "relaxed_in": "r²SCAN", "starting_structure": "a calculated one, made by putting other elements into a structure from the Materials Project or the Crystallography Open Database and relaxing it with the learned potential PET-OMat"}, "ground_state": {"method": "r²SCAN", "program": "our DFT code", "energy_above_hull_meV_per_atom": 0, "magnetic_order": "none"}, "run_times": {"this_property": ["Our DFT code, r²SCAN single point with Bader charges (5 atoms, 576 k-points): 26 s on 4 vCPUs (Intel Xeon)."]}}